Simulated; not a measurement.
{"formula": "YNiIn", "space_group": "P-62m", "property": "orbital make-up of the electronic states", "method": {"name": "r²SCAN, with Löwdin's projections of the states", "program": "our DFT code", "known_error": "In our tests on 61 crystals, our DFT code and VASP agreed within 0.05 eV on a centre and 1 point on a share nine times in ten, but another choice of orbitals often changes a share by 10 to 60% of itself, and typically moves a centre by 0.1 eV, or by 0.3 for an early metal's d and 0.7 for a metal's p."}, "notes": ["Our DFT code projects the states on free atoms' orbitals, made orthogonal by Löwdin's method, and our own script averages over energy, so counts and shares are approximate.", "A shell's centre is the mean energy of the middle 80% of its filled states, over all its element's atoms, and its marks are the means around their 10% and 90% points. Its count includes its share of the bonds, so a formally empty shell has one too.", "Energies are from the Fermi level, and states are counted down to −12 eV, or −17 for Y 4d, In 5s and In 5p. A shell may have gaps between its marks, so its centre is a mean and needn't be a level. Weight in a distant band can pull a mark far out, and the centre too.", "Densities of states are of both spins, and are converged to about 5%, except beside narrow peaks and in dips. Those at the Fermi level are averaged over about 0.1 eV, so beside a steep edge they take in its tail.", "The rest of the states lies in shells that aren't named, such as most elements' outer s, or in no orbital, as between the atoms. Most metals' empty p shells aren't projected on, so their neighbours' counts and shares take in part of that weight.", "The d shell of Y is wide enough to take in part of the neighbours' states, so its weight in the filled states and at the Fermi level can be too high.", "These states are calculated without spin–orbit coupling, which would split In 5p."], "caution": "The crystal's structure or ground state is in some doubt; see the notes after the results.", "values": {"filled_shells": {"Y 4d": {"electrons_per_atom": 2.2, "centre_eV": -2.05, "lower_mark_eV": -5.2, "upper_mark_eV": -0.2}, "Ni 3d": {"electrons_per_atom": 8.9, "centre_eV": -1.59, "lower_mark_eV": -2.3, "upper_mark_eV": -0.9}, "In 5s": {"electrons_per_atom": 1.1, "centre_eV": -5.89, "lower_mark_eV": -7.9, "upper_mark_eV": -2.5}, "In 5p": {"electrons_per_atom": 2.4, "centre_eV": -2.44, "lower_mark_eV": -5.6, "upper_mark_eV": -0.4}}, "states_at_the_fermi_level_per_eV_per_atom": 0.88, "mean_states_per_eV_per_atom_in_ranges_from_the_fermi_level": {"−1.5 to 0 eV": 1.21, "−0.3 to 0 eV": 0.82, "0 to 0.3 eV": 0.64, "0 to 1.5 eV": 0.44}, "shares_at_the_fermi_level_percent": {"Y 4d": 39, "In 5p": 30, "Ni 3d": 21, "In 5s": 1, "the rest": 9}, "states_at_the_fermi_level_per_eV_per_atom_of_its_element": {"Y 4d": 1.03, "Ni 3d": 0.55, "In 5s": 0.027, "In 5p": 0.8}}, "structure": {"cell": {"a": 7.43, "c": 3.767}, "sites": [["Y", "3f", 0.4112, 0, 0], ["Ni", "1a", 0, 0, 0], ["Ni", "2d", "1/3", "2/3", 0.5], ["In", "3g", 0.7468, 0, 0.5]], "relaxed_in": "r²SCAN", "starting_structure": "a calculated one from the Materials Project"}, "ground_state": {"method": "r²SCAN", "program": "our DFT code", "energy_above_hull_meV_per_atom": 3, "magnetic_order": "none"}, "notes_on_the_results": {"notes": ["Within 1.5 eV of the Fermi level the density of states, per eV and atom and averaged over about 0.1 eV, is highest (4.18) at the lower end of that range. Within 1.5 eV of the Fermi level it is lowest (0.29) at +0.90 eV.", "The remaining notes are on the crystal's structure and ground state.", "Learned potentials relaxed some other structures of this formula and put them higher, and DFT didn't calculate them, so one may still be lower."]}, "run_times": {"this_property": ["Our DFT code, r²SCAN single point with density of states (9 atoms, 360 k-points, 1,700-point k-mesh for the density of states): 14 s on 16 vCPUs (AMD EPYC)."]}}